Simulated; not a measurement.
{"formula": "Sr3GeN3", "space_group": "R-3", "property": "spin–orbit splittings at the band edges", "method": {"name": "r²SCAN with spin–orbit coupling", "program": "dft", "known_error": "In our tests on 11 semiconductors with no atom heavier than tellurium, r²SCAN's split-off energies were typically 5% under the measured ones (in Carrier and Wei, arXiv:cond-mat/0403409), while its gaps are usually too narrow, and its spin splittings have had only one test against measurement (Sakano et al., arXiv:1205.3005)."}, "notes": ["The bands, and so the gap, were made self-consistent with spin–orbit coupling, with no atom moved.", "The crystal has an inversion, which with time reversal keeps every level twofold, so no band's spins are split.", "Coordinates of k are in the reciprocal axes of the conventional cell."], "caution": "The crystal's structure or ground state is in some doubt; see the notes after the results.", "values": {"r²SCAN_gap_without_the_coupling_eV": 0.43, "r²SCAN_gap_with_the_coupling_eV": 0.43, "valence_top_at": "near k = (0, 0, 0.6)", "conduction_bottom_at": "Γ", "valence_spin_splitting_meV": 0, "valence_spin_splitting_coefficient_α_eV_Å": 0, "conduction_spin_splitting_meV": 0, "conduction_spin_splitting_coefficient_α_eV_Å": 0}, "structure": {"cell": {"a": 9.677, "c": 9.803}, "sites": [["Sr", "18f", 0.0504, 0.2801, 0.1723], ["Ge", "6c", 0, 0, 0.3698], ["N", "18f", 0.0408, 0.2051, 0.6927]], "relaxed_in": "r²SCAN", "starting_structure": "a calculated one from the Open Quantum Materials Database"}, "ground_state": {"method": "r²SCAN", "program": "dft", "energy_above_hull_meV_per_atom": 0, "magnetic_order": "none"}, "notes_on_the_results": {"notes": ["Without the coupling, neither edge is a threefold level that lies clear of the other bands, so no split-off energy is given.", "The remaining notes are on the crystal's structure and ground state.", "In r²SCAN, a gap as narrow as this crystal's is often half the real one, or less."]}, "run_times": {"this_property": ["r²SCAN+SOC single point with band energies (14 atoms, 81 k-points, with a search for the band edges over many further k-points): 16 s on 16 vCPUs (AMD EPYC)."]}}